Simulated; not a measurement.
{"formula": "PbSb4S7", "space_group": "P2_1/m", "property": "electric field gradients and quadrupole couplings", "method": {"name": "r²SCAN+rVV10", "program": "dft", "known_error": "In our tests on 74 crystals, 83 quadrupole couplings of various elements lay typically 10% from the measured ones, and within 25% four times in five, though small ones can be far off."}, "notes": ["The gradients are for atoms at rest. Vzz is the tensor's principal value of largest size. A coupling is the size of eQVzz/h, for the isotope's tabulated quadrupole moment Q (Stone, IAEA, INDC(NDS)-0833, 2021). A site's number counts its element's sites in the structure's order.", "Spin–orbit coupling is left out, which can move the gradients at and beside Pb and Sb. In our tests it moved some heavy elements' by next to nothing, and Bi's in Bi₂Se₃ by over half.", "We haven't compared a gradient at Pb with measurement, so the known error doesn't cover it.", "The remaining notes are on the crystal's structure and ground state.", "Without spin–orbit coupling, a narrow gap in r²SCAN+rVV10 of a compound of Sb, Te, Hg or Tl can be too wide as well as too narrow."], "caution": "Some of these results are doubtful; see the notes after them.", "values": {"sites": {"Pb": {"Vzz_1e21_V_per_m2": -9.54, "asymmetry": 0.56}, "Sb1": {"Vzz_1e21_V_per_m2": -21.1, "asymmetry": 0.04, "Vzz_axis": "at 13° to its shortest bond (to S)", "isotope": "121Sb", "quadrupole_coupling_size_MHz": 277, "highest_NQR_line_MHz": 83.1}, "Sb2": {"Vzz_1e21_V_per_m2": -24.9, "asymmetry": 0.01, "Vzz_axis": "at 34° to its shortest bond (to S)", "isotope": "121Sb", "quadrupole_coupling_size_MHz": 327, "highest_NQR_line_MHz": 98.1}, "Sb3": {"Vzz_1e21_V_per_m2": -16.7, "asymmetry": 0.36, "Vzz_axis": "at 38° to its shortest bond (to S)", "isotope": "121Sb", "quadrupole_coupling_size_MHz": 219, "highest_NQR_line_MHz": 64.1}, "Sb4": {"Vzz_1e21_V_per_m2": -18.9, "asymmetry": 0.13, "Vzz_axis": "at 18° to its shortest bond (to S)", "isotope": "121Sb", "quadrupole_coupling_size_MHz": 249, "highest_NQR_line_MHz": 74.3}, "S1": {"Vzz_1e21_V_per_m2": 7.11, "asymmetry": 0.56, "isotope": "33S", "quadrupole_coupling_size_MHz": 11.9, "highest_NQR_line_MHz": 6.28}, "S2": {"Vzz_1e21_V_per_m2": -13.3, "asymmetry": 0.43, "isotope": "33S", "quadrupole_coupling_size_MHz": 22.4, "highest_NQR_line_MHz": 11.5}, "S3": {"Vzz_1e21_V_per_m2": -7.4, "asymmetry": 0.09, "isotope": "33S", "quadrupole_coupling_size_MHz": 12.4, "highest_NQR_line_MHz": 6.21}, "S4": {"Vzz_1e21_V_per_m2": 6.79, "asymmetry": 0.62, "isotope": "33S", "quadrupole_coupling_size_MHz": 11.4, "highest_NQR_line_MHz": 6.05}, "S5": {"Vzz_1e21_V_per_m2": -14.6, "asymmetry": 0.49, "isotope": "33S", "quadrupole_coupling_size_MHz": 24.5, "highest_NQR_line_MHz": 12.7}, "S6": {"Vzz_1e21_V_per_m2": 10.2, "asymmetry": 0.16, "isotope": "33S", "quadrupole_coupling_size_MHz": 17.2, "highest_NQR_line_MHz": 8.62}, "S7": {"Vzz_1e21_V_per_m2": 4.91, "asymmetry": 1.0, "isotope": "33S", "quadrupole_coupling_size_MHz": 8.24, "highest_NQR_line_MHz": 4.76}}}, "structure": {"cell": {"a": 11.209, "b": 3.883, "c": 14.283, "beta": 104.93}, "sites": [["Pb", "2e", 0.1072, 0.25, 0.2756], ["Sb", "2e", 0.4255, 0.25, 0.8755], ["Sb", "2e", 0.5571, 0.25, 0.6221], ["Sb", "2e", 0.8262, 0.25, 0.0205], ["Sb", "2e", 0.8387, 0.25, 0.4599], ["S", "2e", 0.0127, 0.25, 0.6072], ["S", "2e", 0.0337, 0.25, 0.902], ["S", "2e", 0.2661, 0.25, 0.4628], ["S", "2e", 0.3912, 0.25, 0.0398], ["S", "2e", 0.5502, 0.25, 0.3187], ["S", "2e", 0.7293, 0.25, 0.7651], ["S", "2e", 0.7448, 0.25, 0.17]], "relaxed_in": "r²SCAN+rVV10", "starting_structure": "a guess, made by putting other elements into another crystal's structure, and relaxing or resizing it with learned potentials"}, "ground_state": {"method": "r²SCAN+rVV10", "program": "dft", "energy_above_hull_meV_per_atom": 9, "magnetic_order": "none"}, "notes_on_the_results": {"notes": ["By Löwdin's projections, Sb1's p orbital along the axis of Vzz holds 0.87 electrons, and the two across it 0.74 each on average; Sb2's p orbital along the axis of Vzz holds 0.96 electrons, and the two across it 0.75 each on average; Sb4's p orbital along the axis of Vzz holds 0.86 electrons, and the two across it 0.74 each on average. These counts move charge from anions to cations, so they compare only between sites with like neighbours, and to about 0.03 electron. In our tests such counts followed large changes of a gradient, but not always those of about 10%.", "Where the asymmetry is near 1, Vzz's sign and axis say little."]}, "run_times": {"this_property": ["r²SCAN+rVV10 single point with electric field gradients (24 atoms, 72 k-points): 8 s on 16 vCPUs (AMD EPYC).", "r²SCAN+rVV10 single point (24 atoms, 72 k-points): 48 s on 16 vCPUs (Intel Xeon).", "Together these used 15 vCPU-minutes."]}}